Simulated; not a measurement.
{"formula": "TlInF2", "space_group": "P4mm", "property": "band gap", "method": {"name": "HSE06, without phonons or spin–orbit coupling, but for the values that name the coupling", "program": "dft", "known_error": "In our tests on ten halides of Tl or Pb, HSE06 without spin–orbit coupling missed the measured gap by 0.3 eV on average, either way."}, "notes": ["The change that spin–orbit coupling makes to the gap is from HSE06 made self-consistent with it.", "In our tests on five halides of Tl or Pb, HSE06's gap with the coupling was 0.4 to 1.0 eV narrower than the measured one."], "values": {"band_gap_eV": 0.81, "gap_type": "indirect", "valence_top_at": "Γ", "conduction_bottom_at": "M", "least_direct_gap_eV": 1.56, "least_direct_gap_at": "M", "band_gap_with_spin_orbit_eV": 0.46, "least_direct_gap_with_spin_orbit_eV": 1.22}, "structure": {"cell": {"a": 3.962, "c": 5.141}, "sites": [["Tl", "1a", 0, 0, 0], ["In", "1b", 0.5, 0.5, 0.4302], ["F", "2c", 0.5, 0, 0.6601]], "relaxed_in": "r²SCAN+rVV10", "starting_structure": "a calculated one from the Alexandria database"}, "ground_state": {"method": "r²SCAN+rVV10", "program": "dft", "energy_above_hull_meV_per_atom": 44, "band_gap_eV": 0.6, "band_gap_with_spin_orbit_eV": 0.25, "magnetic_order": "none"}, "run_times": {"this_property": ["HSE06 single point (4 atoms, 216 k-points): 14 s on 16 vCPUs (Intel Xeon).", "HSE06 single point with band energies (4 atoms, 54 k-points, bands at 1 k-point): 8 s on 16 vCPUs (Intel Xeon).", "HSE06+SOC single point with band energies (4 atoms, 54 k-points, bands at 1 k-point): 22 s on 16 vCPUs (Intel Xeon).", "Together these used 12 vCPU-minutes."]}}